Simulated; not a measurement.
{"formula": "C13H14BrCuN3O6", "space_group": "P-1", "property": "magnetic ground state among collinear orders", "method": {"name": "r²SCAN+rVV10", "program": "dft", "known_error": "On insulators without a U in our tests, it told rightly whether a magnet has a net moment or is an antiferromagnet in 124 of 135, missed measured ordered moments by 0.4 μB on average, and gave an order to 9 of 22 that really have none. Its competing phases and elements may have used any of our builds. Put on one zero, their energies agreed within 0.13 meV per atom in nine of ten, but about one magnetic run in fifty ended in another state."}, "notes": ["The moments are spins alone, and a site's is that within a sphere whose radius is about 0.4 of its atom's shortest bond.", "A label such as N2 counts that element's sites, in the structure's order.", "Without a U, the gap in r²SCAN+rVV10 of a compound with moments on an open d shell can be several times too narrow."], "caution": "Some of these results are doubtful; see the notes after them.", "structure": {"cell": {"a": 7.538, "b": 8.911, "c": 11.851, "alpha": 107.26, "beta": 103.65, "gamma": 91.65}, "sites": [["N", "2i", 0.0283, 0.3647, 0.3119], ["N", "2i", 0.1757, 0.9289, 0.2455], ["N", "2i", 0.2194, 0.9465, 0.4726], ["H", "2i", -0.0088, 0.7722, 0.4071], ["H", "2i", 0.0532, 0.8354, 0.9404], ["H", "2i", 0.0849, 0.4134, 0.8256], ["H", "2i", 0.1134, 0.3939, 0.0377], ["H", "2i", 0.2022, 0.6995, 0.3968], ["H", "2i", 0.1982, 0.8711, 0.6166], ["H", "2i", 0.2376, 0.0412, 0.1283], ["H", "2i", 0.2327, 0.5536, 0.5838], ["H", "2i", 0.3083, -0.001, 0.8197], ["H", "2i", 0.3139, 0.2781, 0.2874], ["H", "2i", 0.3757, 0.4473, 0.54], ["H", "2i", 0.3721, 0.5493, 0.0425], ["H", "2i", 0.4089, 0.5408, 0.2529], ["H", "2i", 0.4872, 0.6937, 0.623], ["Cu", "2i", 0.3016, 0.092, 0.4], ["C", "2i", 0.0174, 0.315, 0.8411], ["C", "2i", 0.0322, 0.3038, 0.9571], ["C", "2i", 0.06, 0.8247, 0.0297], ["C", "2i", 0.09, 0.8035, 0.259], ["C", "2i", 0.1212, 0.7975, 0.3869], ["C", "2i", 0.1621, 0.9392, 0.1333], ["C", "2i", 0.2508, 0.9658, 0.5882], ["C", "2i", 0.3494, 0.102, 0.6835], ["C", "2i", 0.3701, 0.1003, 0.8046], ["C", "2i", 0.4278, 0.2347, 0.661], ["C", "2i", 0.4511, 0.6457, 0.1194], ["C", "2i", 0.4684, 0.2245, 0.901], ["C", "2i", 0.4722, 0.6405, 0.2367], ["O", "2i", 0.0364, 0.2594, 0.3628], ["O", "2i", 0.0889, 0.5398, 0.6776], ["O", "2i", 0.1383, 0.3743, 0.2482], ["O", "2i", 0.3305, 0.5494, 0.5412], ["O", "2i", 0.4152, 0.2206, 0.3194], ["O", "2i", 0.4138, 0.2466, 0.5522], ["Br", "2i", 0.4971, 0.2236, 0.0644]], "relaxed_in": "r²SCAN+rVV10", "starting_structure": "a measured one from the Crystallography Open Database"}, "values": {"magnetic_order": "ferromagnetic", "kind_of_order_is_decided_in_this_method": false, "net_moment_μB_per_formula_unit": 1.0, "magnetisation_T": 0.032, "site_moments_μB": {"N2": 0.06, "N3": 0.07, "Cu": 0.65, "O6": 0.07}, "list_of_orders": [{"order": "spins opposed in all of the Cu–Cu pairs at 4.06 Å, none at 7.25 Å and all at 9.12 Å", "energy_meV_per_magnetic_atom": -0.1}, {"order": "spins opposed in all of the Cu–Cu pairs at 4.06 Å, all at 7.25 Å and all at 9.12 Å", "energy_meV_per_magnetic_atom": -0.1}, {"order": "spins opposed in all of the Cu–Cu pairs at 4.06 Å, none at 7.25 Å and none at 9.12 Å", "energy_meV_per_magnetic_atom": -0.1}, {"order": "spins opposed in all of the Cu–Cu pairs at 4.06 Å, all at 7.25 Å and none at 9.12 Å", "energy_meV_per_magnetic_atom": -0.1}, {"order": "parallel spins", "energy_meV_per_magnetic_atom": 0}]}, "ground_state": {"method": "r²SCAN+rVV10", "program": "dft", "energy_above_hull_meV_per_atom": 336}, "notes_on_the_results": {"notes": ["By their coarse meshes of k-points, the list's energies can be several meV off.", "The lowest orders that were compared lie within 1 meV per magnetic atom of each other, so in this method the crystal would order only below about 10 K, if at all, unless other pairs of spins couple more strongly.", "Its volume ends 7% smaller than in the measured structure from which it began. The calculation leaves out thermal and zero-point expansion.", "The magnetic order is undecided, since the lowest states are too close to rank with confidence. One of them has opposed spins and no net moment, and the values are for another.", "No state is clearly lower than this one, of those found from 17 collinear starts. The list's distances and energies, per Cu, are from rougher runs with fewer k-points, on the structure relaxed from parallel spins. With the two compared states relaxed and with the full k-points, the lowest of them lies 0.1 meV per Cu below this state, which is too little to count. The list leaves out further states, from 0.0 up."]}}